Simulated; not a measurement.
{"formula": "Tl2CaPtO6", "space_group": "P2_1/c", "property": "relaxed structure and formation energy", "method": {"name": "r²SCAN", "program": "dft", "known_error": "On oxides and halides in our tests, it missed measured formation enthalpies by 0.07 eV per atom and volumes by 1% on average. Its competing phases and elements may have used any of our builds. Put on one zero, their energies agreed within 0.13 meV per atom in nine of ten, but about one magnetic run in fifty ended in another state."}, "notes": ["A learned potential took the relaxation's first steps, and DFT finished it. No distortion of lower symmetry was looked for, except any that an order of spins or orbitals brings, so the crystal may be unstable against one.", "The values with spin–orbit coupling rest on a further run, with no atom moved. All the others leave it out.", "The hull is built from a list of measured and predicted phases of these elements, in the same method. Most of those were relaxed by a learned potential and then loosely by DFT, which in a few left the potential's cell as it was.", "In our tests the cohesive energies of 22 transition metals missed by 0.4 eV per atom on average, and a compound carries its elements' errors in proportion.", "Without spin–orbit coupling, which lowers free atoms of Tl, Pb, Bi and Po, the cohesive energy is too high.", "A label such as O1 counts that element's sites, in the structure's order.", "The formation energy is relative to hcp Tl, fcc Ca, fcc Pt and O₂ molecules.", "Our list of phases has no other structure of this formula, so none was compared."], "caution": "Some of these results are doubtful; see the notes after them.", "structure": {"cell": {"a": 5.627, "b": 5.702, "c": 9.834, "beta": 124.52}, "sites": [["Tl", "4e", 0.2216, 0.0422, 0.7354], ["Ca", "2a", 0, 0, 0], ["Pt", "2d", 0.5, 0, 0.5], ["O", "4e", 0.1566, 0.1725, 0.4522], ["O", "4e", 0.2418, 0.7178, 0.4124], ["O", "4e", 0.3994, 0.0922, 0.2764]], "relaxed_in": "r²SCAN", "before_relaxation": {"source": "a calculated one from the Alexandria database", "space_group": "P2_1/c", "cell": {"a": 5.705, "b": 5.781, "c": 9.989, "beta": 124.43}, "sites": [["Tl", "4e", 0.2204, 0.0401, 0.7338], ["Ca", "2a", 0, 0, 0], ["Pt", "2d", 0.5, 0, 0.5], ["O", "4e", 0.1602, 0.1748, 0.4538], ["O", "4e", 0.2388, 0.7205, 0.412], ["O", "4e", 0.3986, 0.09, 0.2768]]}}, "values": {"formation_energy_eV_per_atom": -1.278, "energy_above_hull_meV_per_atom": 40, "cohesive_energy_eV_per_atom": 4.18, "band_gap_eV": 0.27, "gap_is_direct": false, "least_direct_gap_eV": 0.44, "density_g_per_cm3": 9.45, "volume_Å3_per_atom": 13.0, "magnetic_order": "none", "formation_energy_with_spin_orbit_eV_per_atom": -1.268, "band_gap_with_spin_orbit_eV": 0.21, "least_direct_gap_with_spin_orbit_eV": 0.3, "dimensions_of_bonding": 3, "is_polar": false, "nearest_neighbours_Å": {"Pt–O": 1.97, "Ca–O": 2.23, "Tl–O": 2.23}, "neighbours": {"Tl": "7 O at 2.23 to 2.87 Å [1 more O at 3.20 Å]", "Ca": "6 O (2 at 2.23, 2 at 2.34 and 2 at 2.41 Å) [CaO₆ octahedron, angles 80 to 100°]", "Pt": "6 O (2 at 1.97 and 4 at 2.01 Å) [PtO₆ octahedron, angles 86 to 94°]", "O1": "1 Pt at 1.97 Å, 1 Ca at 2.23 Å and 3 Tl (1 at 2.23, 1 at 2.70 and 1 at 2.87 Å)", "O2": "1 Pt at 2.01 Å, 2 Tl at 2.24 and 2.55 Å and 1 Ca at 2.34 Å", "O3": "1 Pt at 2.01 Å, 2 Tl at 2.25 and 2.33 Å and 1 Ca at 2.41 Å"}, "shortest_distances_of_other_pairs_Å": {"Tl–Ca": 3.23, "Tl–Pt": 3.35, "Tl–Tl": 3.85}, "lowest_mixture_of_other_formulas": [{"formula": "Tl2Pt2O7", "space_group": "Fd-3m", "share_of_atoms": 0.55, "formation_energy_eV_per_atom": -0.852, "structure_is_from": "the Materials Project"}, {"formula": "Tl2Ca2O5", "space_group": "Cmc2_1", "share_of_atoms": 0.45, "formation_energy_eV_per_atom": -1.886, "structure_is_from": "the Materials Project"}], "energy_above_that_mixture_meV_per_atom": 40}, "notes_on_the_results": {"notes": ["With a gap as narrow as this crystal's, r²SCAN can put the wrong valley lowest, as it does in Ge.", "Through its 7 O, Tl shares a face with 1 Ca, edges with 3 Tl, 1 Ca and 3 Pt, and corners with 4 Tl, 2 Ca and 1 Pt. Through its 6 O, Ca shares faces with 2 Tl, edges with 2 Tl, and corners with 4 Tl and 6 Pt. Through its 6 O, Pt shares edges with 6 Tl, and corners with 2 Tl and 6 Ca.", "No moments survive from a start with parallel spins.", "The band gap is indirect, from the zone-boundary point k = (0.5, 0.5, −0.5) to Γ. The least direct gap lies at Γ. Here k is in the reciprocal axes of the conventional cell.", "Spin–orbit coupling changes the gap by at most a third, and on average narrows the direct gaps by under a third of the least one, so the bands are taken not to be inverted by it.", "In r²SCAN, a gap as narrow as this crystal's is often half the real one, or less."]}, "run_times": {"relaxation_and_ground_state": ["The learned potential PET-MAD, first guess at the structure, which DFT may not use (20 atoms): 10 s on 4 vCPUs (AMD EPYC).", "r²SCAN single point, 3 runs (20 atoms): from 14 s (54 k-points, light settings) to 19 s (36 k-points, spin-polarised) on 4 vCPUs (Intel Xeon), summing to 51 s.", "r²SCAN single point, 3 runs (20 atoms): from 9 s (150 k-points) to 14 s (192 k-points) on 16 vCPUs (Intel Xeon), summing to 34 s.", "r²SCAN relaxation (20 atoms, 72 k-points, 5 steps): 14 s on 16 vCPUs (Intel Xeon).", "r²SCAN single point with band energies, 2 runs (20 atoms, 96 k-points): 8 s (bands at 19 k-points) and 21 s (bands at 161 k-points) on 16 vCPUs (Intel Xeon).", "r²SCAN+SOC single point with band energies, 2 runs (20 atoms, 54 k-points): 26 s (with a search for the band edges over many further k-points) and 32 s (bands at 14 k-points) on 16 vCPUs (Intel Xeon).", "Together these used 40 vCPU-minutes."]}}